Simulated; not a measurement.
{"material": "amorphous Hf₅₁Si₃₃Mg₁₆ oxide", "family": "amorphous high-κ oxides", "design": {"base": "Hf", "second": "Si", "second_percent": 33, "third": "Mg", "third_percent": 16, "fourth": null, "fourth_percent": 0, "nitrogen": 0}, "nominal_atomic_percent": {"Hf": 17.96, "Mg": 5.63, "O": 64.79, "Si": 11.62}, "method": "One cell of this glass, which learned potentials quenched from the melt and DFT then relaxed. One cell's values scatter about the glass's. Springs kept the hot anions from pairing. So fast a quench leaves more disorder than a real glass has, and the composition may really crystallise or unmix. VASP then calculated the cells in r²SCAN+rVV10 at one k-point, without spin. A cell counts as relaxed if no force is over 0.15 eV/Å. A learned potential proposes how the ions follow a strain or a field, and directions in which it slides are pinned. That can leave one cell's modulus a fifth too high. The moduli are Voigt's averages, an upper bound. Neighbours are counted within 1.32 times the cation's usual distance to its three nearest anions, and their means are over the cations. The mean bond length averages each kind of bond's median. The formation energy is from the elements' crystals and molecules, whose runs had their own cutoff and k-meshes, with no correction. The electrons' responses are plain r²SCAN's. The spectrum is of independent electrons on a finer mesh, with the empty bands raised by HSE06's shift. Tauc's line is fitted where α is 30,000 to 200,000 per cm, and no gap is given where it ends well below the cells' lowest transitions. The index is at 633 nm, from ε∞ in a finite field, with that spectrum's dispersion.", "check_against_measurements": {"summary": "Against measurements on dense films and bulk glasses of oxides and oxynitrides, this method's mean error, and its root-mean-square error in a change, were: density 1% low and 5% (45 cases); Young's modulus 18% low and 21% (29 cases); index 1% high and 3% (34 cases); dielectric constant κ 3% low and 37% (76 cases); Tauc gap 13% low and 23% (31 cases, and 1 with no value). Over amorphous materials of all sorts, they were 1% high and 2% for 50 bond lengths, and 1% high and 13% for 53 coordination numbers. No formation energy or thermal conductivity was compared.", "properties": {"density": {"bar": "met", "least_change_taken_as_resolved": "12%"}, "Young's modulus": {"bar": "missed, with an error in a change of 21% (23% among films), against a bar of 11% and 64% for predicting no change", "least_change_taken_as_resolved": "26%"}, "refractive index": {"bar": "missed, with an error in a change of 4.1% among films, against a bar of 3.5% and 19% for predicting no change", "least_change_taken_as_resolved": "7%"}, "dielectric constant κ": {"bar": "missed, with an error in a change of 37% (45% among films), against a bar of 15% and 90% for predicting no change", "least_change_taken_as_resolved": "57%"}, "Tauc gap": {"bar": "missed, with an error in a change of 23%, against a bar of 9% and 39% for predicting no change", "least_change_taken_as_resolved": "26%"}, "mean bond length": {"bar": "missed, with an error in a change of 2.7% among films, against a bar of 2% and 22% for predicting no change", "least_change_taken_as_resolved": "4%"}, "mean coordination number": {"bar": "missed, with an error in a change of 13% (15% among films), against a bar of 10% and 69% for predicting no change", "least_change_taken_as_resolved": "17%"}}}, "atoms_in_the_cell": {"Hf": 18, "Mg": 6, "O": 66, "Si": 12}, "density_g_per_cm3": 6.246, "youngs_modulus_gpa": 114.999, "mean_coordination": 5.139, "mean_bond_length_angstrom": 1.965, "formation_energy_ev_per_atom": -3.365, "bulk_modulus_gpa": 94.435, "shear_modulus_gpa": 44.331, "failures": [], "structure_from_the_learned_potential": {"cubic_cell_side_angstrom": 10.842, "positions_angstrom": {"Hf": [[2.951, 3.382, 4.073], [5.49, 6.888, 4.77], [1.448, 3.234, 1.354], [10.491, 5.405, 3.785], [5.683, 3.241, 9.038], [4.876, 0.143, 4.344], [9.39, 9.052, 9.829], [8.677, 3.342, 10.364], [7.853, 6.967, 1.94], [10.605, 4.542, 7.026], [1.521, 0.305, 9.714], [4.903, 4.868, 1.129], [7.568, 6.297, 9.64], [2.326, 6.696, 5.378], [5.821, 3.586, 5.467], [6.803, 0.618, 10.555], [7.47, 9.176, 7.377], [1.508, 7.706, 8.344]], "Mg": [[4.765, 0.041, 7.742], [10.835, 6.075, 0.396], [10.402, 8.795, 5.277], [2.129, 10.35, 6.636], [8.439, 1.298, 4.602], [0.654, 0.562, 3.793]], "O": [[0.338, 10.829, 5.759], [1.473, 8.36, 6.285], [5.473, 1.25, 9.108], [9.083, 1.399, 6.506], [8.419, 7.741, 8.441], [1.302, 4.742, 10.504], [9.746, 1.156, 3.208], [1.859, 3.629, 7.953], [8.273, 1.69, 8.977], [3.52, 7.456, 3.826], [9.076, 5.252, 10.793], [7.952, 8.73, 2.873], [3.569, 10.839, 2.905], [10.124, 7.175, 2.074], [2.975, 1.12, 7.988], [4.227, 8.771, 1.539], [7.525, 2.989, 4.343], [3.309, 3.697, 2.052], [2.85, 10.778, 0.327], [4.124, 7.061, 6.471], [8.494, 5.189, 2.97], [0.762, 7.183, 4.073], [1.759, 8.029, 1.812], [5.837, 9.013, 4.55], [10.393, 3.629, 8.908], [7.551, 9.961, 9.39], [9.602, 9.866, 7.689], [1.719, 4.95, 4.524], [3.337, 7.29, 8.895], [6.941, 0.248, 3.906], [6.918, 5.333, 5.346], [8.43, 9.545, 5.375], [9.33, 6.783, 5.06], [5.44, 0.098, 1.015], [0.377, 4.729, 2.068], [8.452, 0.504, 0.896], [4.375, 4.917, 4.823], [6.764, 2.67, 10.802], [0.147, 9.523, 3.402], [1.939, 9.63, 8.476], [0.341, 1.115, 8.167], [6.063, 4.026, 2.551], [0.089, 7.523, 9.713], [8.314, 7.84, 0.17], [6.512, 6.043, 0.535], [3.586, 6.259, 1.424], [6.146, 6.745, 2.992], [3.927, 10.558, 5.949], [4.444, 4.118, 10.221], [8.4, 2.943, 1.821], [8.87, 5.473, 7.235], [1.749, 2.338, 10.262], [1.529, 2.206, 3.105], [5.384, 8.934, 7.913], [4.416, 3.262, 7.222], [6.901, 2.865, 7.047], [4.731, 2.201, 4.49], [2.321, 2.413, 5.75], [7.051, 7.473, 6.227], [10.194, 4.033, 5.209], [10.8, 10.26, 10.476], [7.412, 4.34, 9.113], [5.823, 6.421, 8.563], [1.081, 6.024, 7.054], [10.423, 2.256, 0.741], [6.797, 0.286, 7.003]], "Si": [[8.132, 6.246, 6.014], [3.313, 7.619, 2.167], [0.444, 8.118, 2.736], [2.921, 2.548, 7.232], [10.3, 0.387, 7.088], [9.322, 1.554, 1.726], [3.982, 10.375, 1.377], [7.587, 3.809, 2.935], [7.723, 1.545, 7.477], [4.697, 7.43, 8.02], [7.368, 9.514, 4.12], [1.134, 3.577, 9.416]]}}, "structure_relaxed_by_dft": {"cubic_cell_side_angstrom": 10.81, "positions_angstrom": {"Hf": [[2.946, 3.365, 4.054], [5.471, 6.871, 4.755], [1.453, 3.227, 1.335], [10.472, 5.382, 3.767], [5.673, 3.255, 9.001], [4.866, 0.138, 4.322], [9.346, 9.059, 9.814], [8.657, 3.346, 10.356], [7.838, 6.929, 1.92], [10.573, 4.503, 7.002], [1.52, 0.304, 9.682], [4.896, 4.811, 1.114], [7.548, 6.287, 9.601], [2.323, 6.655, 5.361], [5.799, 3.577, 5.438], [6.757, 0.633, 10.533], [7.438, 9.156, 7.351], [1.486, 7.668, 8.323]], "Mg": [[4.751, 0.036, 7.727], [0.005, 6.073, 0.393], [10.379, 8.767, 5.258], [2.129, 10.284, 6.603], [8.434, 1.28, 4.602], [0.681, 0.556, 3.788]], "O": [[0.336, 10.791, 5.754], [1.463, 8.326, 6.261], [5.461, 1.258, 9.072], [9.058, 1.417, 6.502], [8.4, 7.739, 8.407], [1.307, 4.755, 10.451], [9.731, 1.134, 3.202], [1.837, 3.613, 7.904], [8.227, 1.698, 8.973], [3.515, 7.428, 3.81], [9.049, 5.257, 10.791], [7.944, 8.704, 2.848], [3.506, 10.773, 2.925], [10.094, 7.154, 2.059], [2.969, 1.11, 7.978], [4.238, 8.744, 1.522], [7.517, 2.964, 4.353], [3.315, 3.672, 2.041], [2.839, 10.749, 0.329], [4.106, 7.042, 6.454], [8.478, 5.158, 2.969], [0.776, 7.149, 4.049], [1.768, 7.999, 1.795], [5.831, 8.989, 4.536], [10.352, 3.629, 8.898], [7.5, 9.946, 9.366], [9.563, 9.862, 7.693], [1.697, 4.917, 4.514], [3.317, 7.267, 8.884], [6.928, 0.258, 3.881], [6.896, 5.314, 5.331], [8.419, 9.529, 5.354], [9.311, 6.766, 5.036], [5.405, 0.152, 1.065], [0.39, 4.729, 2.043], [8.43, 0.497, 0.871], [4.339, 4.907, 4.818], [6.721, 2.695, 10.78], [0.163, 9.496, 3.395], [1.91, 9.596, 8.443], [0.341, 1.146, 8.154], [6.042, 4.005, 2.582], [0.063, 7.517, 9.688], [8.261, 7.831, 0.158], [6.496, 5.994, 0.529], [3.604, 6.222, 1.42], [6.146, 6.724, 2.984], [3.924, 10.531, 5.931], [4.397, 4.111, 10.161], [8.373, 2.912, 1.823], [8.85, 5.466, 7.226], [1.757, 2.341, 10.225], [1.52, 2.202, 3.08], [5.362, 8.904, 7.897], [4.394, 3.249, 7.187], [6.872, 2.877, 7.031], [4.716, 2.189, 4.463], [2.305, 2.367, 5.715], [7.031, 7.456, 6.203], [10.145, 4.008, 5.188], [10.771, 10.252, 10.473], [7.411, 4.334, 9.087], [5.806, 6.381, 8.522], [1.063, 6.0, 7.027], [10.403, 2.252, 0.74], [6.772, 0.297, 6.967]], "Si": [[8.112, 6.228, 5.993], [3.323, 7.588, 2.153], [0.452, 8.093, 2.717], [2.906, 2.525, 7.196], [10.271, 0.402, 7.079], [9.308, 1.529, 1.72], [3.957, 10.346, 1.392], [7.571, 3.782, 2.947], [7.689, 1.555, 7.466], [4.673, 7.402, 8.0], [7.359, 9.491, 4.092], [1.134, 3.577, 9.379]]}}, "run_times": ["melt and quench on the learned potential PET-MAD-S 1.6 (with VASP's single points, to correct its pressure), 6 runs (97 to 102 atoms): 8,172 to 12,163 s each on 4 vCPUs (AMD EPYC).", "r²SCAN+rVV10 relaxation in VASP, 6 runs (97 to 102 atoms): 235 to 542 s each on 16 vCPUs (AMD EPYC, Intel Xeon).", "r²SCAN response to a field in VASP, 4 runs (99 to 102 atoms): 866 to 2,011 s each on 16 vCPUs (AMD EPYC, Intel Xeon).", "r²SCAN+rVV10 force constants in VASP, 4 runs (99 to 102 atoms): 450 to 1,008 s each on 16 vCPUs (AMD EPYC, Intel Xeon).", "r²SCAN+rVV10 elastic constants in VASP, 6 runs (97 to 102 atoms): 640 to 1,887 s each on 16 vCPUs (AMD EPYC, Intel Xeon).", "HSE06 levels in VASP, 4 runs (99 to 102 atoms): 124 to 313 s each on 16 vCPUs (AMD EPYC, Intel Xeon).", "r²SCAN optical spectrum in VASP, 4 runs (99 to 102 atoms): 549 to 1,343 s each on 16 vCPUs (AMD EPYC, Intel Xeon)."]}